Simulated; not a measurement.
{"formula": "BaTaAsO6", "space_group": "P312", "property": "infrared spectrum", "method": {"name": "r²SCAN, from the harmonic vibrations at Γ and the Born charges", "program": "dft", "known_error": "In our tests of r²SCAN on 200 measured infrared and Raman lines of 41 crystals, half of the frequencies were within 1.6% and nine in ten within 7%, soft ones worst, but no intensity was compared with a measurement."}, "notes": ["By symmetry, the optical modes are 3A1, seen in Raman spectra alone; 5A2, seen in infrared spectra alone; and 8E, seen in both Raman and infrared spectra.", "Only a few kinds of bond are examined in naming a mode's motion, so it may also stretch others.", "The lines are at their harmonic, transverse frequencies. Stability away from Γ wasn't calculated. Intensities are areas, averaged over directions and for a mole of the formula as it's written. A relative one has the largest as 100, and is null where symmetry forbids the line. Brackets give the direction of the field that is absorbed. Only the main shares of the kinetic energy are given.", "The values leave out spin–orbit coupling.", "The remaining notes are on the crystal's structure and ground state.", "In a wide-gap oxide of Ti, V, Nb, Ta, Mo or W, the gap in r²SCAN is typically 0 to 15% below the measured edge of absorption, by our tests."], "structure": {"cell": {"a": 5.161, "c": 5.735}, "sites": [["Ba", "1a", 0, 0, 0], ["Ta", "1d", "1/3", "2/3", 0.5], ["As", "1f", "2/3", "1/3", 0.5], ["O", "6l", 0.4017, 0.0203, 0.3137]], "relaxed_in": "r²SCAN", "starting_structure": "a calculated one from the Alexandria database"}, "values": {"infrared_active_lines": 13, "strongest_line_cm-1": 460, "its_intensity_km_per_mol": 3282, "total_intensity_km_per_mol": 7429, "highest_polar_longitudinal_frequency_cm-1": 705, "lines": [{"frequency_cm-1": 79, "symmetry": "A2 (∥ c)", "relative_intensity": 3, "raman_active": false, "kinetic_energy": "As 43%, O 26%, Ta 23%"}, {"frequency_cm-1": 91, "symmetry": "E (⊥ c)", "relative_intensity": 4, "raman_active": true, "kinetic_energy": "Ba 72%"}, {"frequency_cm-1": 119, "symmetry": "A2 (∥ c)", "relative_intensity": 2, "raman_active": false, "kinetic_energy": "Ba 58%, Ta 32%"}, {"frequency_cm-1": 208, "symmetry": "E (⊥ c)", "relative_intensity": 0, "raman_active": true, "kinetic_energy": "O 97%"}, {"frequency_cm-1": 257, "symmetry": "A2 (∥ c)", "relative_intensity": 1, "raman_active": false, "kinetic_energy": "O 80%"}, {"frequency_cm-1": 267, "symmetry": "E (⊥ c)", "relative_intensity": 33, "raman_active": true, "kinetic_energy": "O 55%, Ta 36%"}, {"frequency_cm-1": 291, "symmetry": "A1", "relative_intensity": null, "raman_active": true, "kinetic_energy": "O 100%"}, {"frequency_cm-1": 358, "symmetry": "E (⊥ c)", "relative_intensity": 28, "raman_active": true, "kinetic_energy": "As 55%, O 40%"}, {"frequency_cm-1": 460, "symmetry": "E (⊥ c)", "relative_intensity": 100, "raman_active": true, "kinetic_energy": "O 86%", "motion": "stretches As–O"}, {"frequency_cm-1": 478, "symmetry": "E (⊥ c)", "relative_intensity": 15, "raman_active": true, "kinetic_energy": "O 100%"}, {"frequency_cm-1": 542, "symmetry": "A2 (∥ c)", "relative_intensity": 19, "raman_active": false, "kinetic_energy": "O 77%, As 20%", "motion": "stretches As–O"}, {"frequency_cm-1": 564, "symmetry": "E (⊥ c)", "relative_intensity": 4, "raman_active": true, "kinetic_energy": "O 99%"}, {"frequency_cm-1": 622, "symmetry": "A2 (∥ c)", "relative_intensity": 15, "raman_active": false, "kinetic_energy": "O 89%"}, {"frequency_cm-1": 664, "symmetry": "E (⊥ c)", "relative_intensity": 1, "raman_active": true, "kinetic_energy": "O 96%"}, {"frequency_cm-1": 669, "symmetry": "A1", "relative_intensity": null, "raman_active": true, "kinetic_energy": "O 100%", "motion": "stretches As–O"}, {"frequency_cm-1": 767, "symmetry": "A1", "relative_intensity": null, "raman_active": true, "kinetic_energy": "O 100%"}]}, "ground_state": {"method": "r²SCAN", "program": "dft", "energy_above_hull_meV_per_atom": 70, "magnetic_order": "none"}, "notes_on_the_results": {"notes": ["The Born charges, as means over directions and each element's atoms, are 2.87 for Ba, 5.43 for Ta, 4.49 for As and −2.13 for O. A line's dipole needn't follow from the mean Born charges, since their principal values run from 2.51 to 3.61 for Ba, from 3.55 to 6.38 for Ta, from 2.55 to 5.45 for As and from −3.29 to −1.09 for O."]}, "run_times": {"this_property": ["r²SCAN DFPT Γ-point phonons, permittivity and Born charges with their ground state (9 atoms, 81 k-points, further k-points of its own for the field's response): 13 s on 16 vCPUs (Intel Xeon)."]}}